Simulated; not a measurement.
{"formula": "Na3Y3MoO8", "space_group": "C2/m", "property": "refractive index and optical absorption", "method": {"name": "r²SCAN+U by independent particles, moved to HSE06's gap, without excitons, local fields, phonons or spin–orbit coupling", "program": "dft", "known_error": "We have no test on magnets, and in our tests on 54 other crystals with direct gaps over 1.2 eV, it missed the refractive index measured below the gap by 3% on average."}, "notes": ["In a magnet one shift for all transitions is crude, and those within an ion's own shell, which colour many such crystals, are missing.", "The onsets share the error of HSE06's gap. In our one test on a magnet of a 4d or 5d metal HSE06's gap was about 2 eV wider than the measured one, and in 44 magnetic insulators of 3d metals it missed by 0.7 eV on average.", "The remaining notes are on the crystal's structure and ground state.", "The gap in r²SCAN+U may be too narrow, but a U on Mo or W can also open a gap in a crystal that is really a metal.", "r²SCAN+U can choose the wrong magnetic order, or give one to a crystal that really has none.", "With a U, an order of the d orbitals can distort a crystal far more than it really does."], "caution": "Some of these results are doubtful; see the notes after them.", "structure": {"cell": {"a": 11.633, "b": 6.666, "c": 6.672, "beta": 124.95}, "sites": [["Na", "2a", 0, 0, 0], ["Na", "4f", 0.25, 0.25, 0.5], ["Y", "2d", 0, 0.5, 0.5], ["Y", "4e", 0.25, 0.25, 0], ["Mo", "2c", 0, 0, 0.5], ["O", "4i", 0.2241, 0, 0.7461], ["O", "4i", 0.2645, 0, 0.2405], ["O", "8j", 0.0102, 0.2263, 0.7179]], "relaxed_in": "r²SCAN+U (U = 2.7 eV on Mo)", "starting_structure": "a calculated one from the Alexandria database"}, "values": {"refractive_index_at_long_wavelengths": 1.91, "electronic_permittivity": 3.63, "refractive_index_at_589_nm": 1.96, "refractive_index_at_589_nm_by_polarisation": {"at 11° from a": 1.84, "at 46° from c": 1.99, "along b": 2.03}, "birefringence_at_long_wavelengths": 0.164, "birefringence_at_589_nm": 0.183, "abbe_number": null, "onset_of_direct_absorption_at_1_per_μm_eV": 3.67, "onset_above_band_gap_eV": 1.82, "onset_of_direct_absorption_at_10_per_μm_eV": 4.12, "direct_absorption_at_589_nm_per_μm": 0.062, "efficiency_of_an_ideal_solar_cell_0.5_μm_thick_by_direct_absorption_percent": 1.0}, "ground_state": {"method": "r²SCAN+U", "program": "dft", "energy_above_hull_meV_per_atom": 69, "magnetic_order": "antiferromagnetic"}, "notes_on_the_results": {"notes": ["Every transition is moved up by 0.20 eV, which makes the least direct gap 1.87 eV, as in HSE06. The band gap in HSE06 is 1.85 eV, and without phonons nothing is absorbed between the two.", "The transition across r²SCAN+U's least direct gap is forbidden or nearly so: its Kane energy 2|p|²/m is under 0.01 eV. No transition at that point up to 3.0 eV higher has a mean Kane energy of 1 eV.", "Direct absorption that is under 1 per μm, but can still matter in a thick piece, begins at the least direct gap of 1.87 eV.", "Some polarisation reaches 1 per μm at 3.65 eV, and at 3.78 eV all of them do, a spread of 0.14 eV. The first polarisation lies at 58° from a and the last at 16° from a, 75° apart.", "Up to 9 eV, the mean ε₂, smoothed by 0.1 eV, has peaks of 1.0 at 4.2 eV, 3.9 at 6.8 eV and 4.5 at 8.0 eV.", "Light of 589 nm lies above the direct gap, so the index there is the real part of a complex one, which we haven't tested and which can change fast with the wavelength. The mean index rises by 0.0378 from 656 to 486 nm, for an Abbe number of 25.3, which doesn't count, since the crystal absorbs at or near those wavelengths.", "Sunlight (AM1.5G) offers 18.4 mA/cm² above the band gap of 1.85 eV, of which a film 500 nm thick on a mirror, with no reflection at its front, absorbs 0.7. With only the radiative loss of a perfect absorber with that gap, a film's efficiency would be 1.0%.", "HSE06 can hold up moments and open a false gap in a compound of a 4d or 5d metal that is really a metal, as many ruthenates and molybdates are.", "The remaining notes are on the crystal's structure and ground state.", "The crystal's structure is within 0.1 Å of space group R-3m.", "The crystal's relaxation began in space group R-3m with 15 atoms in the primitive cell, and didn't keep that symmetry."]}, "run_times": {"this_property": ["HSE06 single point with band energies, 2 runs (30 atoms, 18 k-points, bands at 6 k-points, spin-polarised): 2.4 to 2.5 min each on 16 vCPUs (Intel Xeon).", "PBEsol+U single point, 2 runs (30 atoms, 8 k-points, spin-polarised): 15 to 23 s each on 4 vCPUs (Intel Xeon).", "PBEsol+U search for the lowest filling of the orbitals (30 atoms, 8 k-points, spin-polarised, light settings): 1.8 min on 4 vCPUs (Intel Xeon).", "r²SCAN+U single point with independent-particle optics (30 atoms, 100 k-points, 50-point k-mesh for the optics, 253 bands, k·p interpolation between the k-points, spin-polarised): 2.5 min on 16 vCPUs (Intel Xeon).", "r²SCAN+U single point with independent-particle optics (30 atoms, 100 k-points, 1 k-point for the optics, 83 empty bands, spin-polarised): 1.7 min on 16 vCPUs (Intel Xeon).", "Together these used 2.6 vCPU-hours."]}}